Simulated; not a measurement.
{"formula": "KNaNdNbO5", "space_group": "P4/nmm", "property": "surface energy and band edges", "of": {"face": "(0 0 1)", "termination": "half a plane of K, with O at 0.27 Å beneath it as cut"}, "method": {"name": "r²SCAN on a slab, with HSE06 for the band edges that are marked so", "program": "our DFT code", "known_error": "In our tests on ten faces, ionisation energies were on average 0.4 eV off in HSE06 and 0.8 in r²SCAN, and up to 1.1 and 1.7 too low (MgO), and seven faces' affinities 0.3 and 0.4 eV off on average, and up to 0.9 and 1.2; the surface energy is untested."}, "notes": ["The band edges are the crystal's own, and leave out the face's states in the gap.", "The cut leaves half of one plane on each side, and a face that ends in a whole plane can have very different values.", "The cut breaks 36.5 K–O (2.88 to 3.38 Å) and 6.1 Na–O (2.26 Å) bonds per nm², for the two new faces together.", "The band edges leave out the 4f levels of Nd, which may really lie in the gap and set the ionisation energy or the affinity.", "The slab is bare and stoichiometric. A learned potential (PET-OMat) chose its cut and starting positions, from which r²SCAN relaxed it, with its middle held. A reconstruction may have been missed.", "The remaining notes are on the crystal's structure and ground state.", "Nd is calculated as trivalent, with its 4f electrons held in the core, so their moment and levels are left out. Its PAW file is pslibrary's, regenerated with an added f projector that was set by agreement with VASP.", "The gap in r²SCAN is usually too narrow, but the 4f levels that are left out, above all Pr's and Tb's, can really lie inside a wide gap, and make the real one narrower still."], "caution": "Some of these results are doubtful; see the notes after them.", "structure": {"origin_choice": 2, "cell": {"a": 5.736, "c": 8.247}, "sites": [["K", "2a", 0.75, 0.25, 0], ["Na", "2c", 0.25, 0.25, 0.2413], ["Nd", "2b", 0.75, 0.25, 0.5], ["Nb", "2c", 0.25, 0.25, 0.7439], ["O", "2c", 0.25, 0.25, 0.9667], ["O", "8j", 0.0199, 0.0199, 0.6725]], "relaxed_in": "r²SCAN", "starting_structure": "a calculated one from the Materials Project", "slab": {"atoms": 54, "thickness_A": 24.7, "surface_cell": {"a": 5.74, "b": 5.74, "gamma": 90.0}}}, "values": {"surface_energy_J_per_m2": 0.63, "ionisation_energy_eV": 4.33, "electron_affinity_eV": 0.49, "ionisation_energy_hse06_eV": 5.09, "electron_affinity_hse06_eV": 0.22, "gap_at_face_eV": 3.51, "empty_surface_states_below_conduction_bottom_eV": 0.33, "tensile_surface_stress_averaged_over_directions_N_per_m": 0.0, "outer_atoms_move_out_from_slab_middle_A": {"K": -0.4}}, "ground_state": {"method": "r²SCAN", "program": "our DFT code", "energy_above_hull_meV_per_atom": 0, "magnetic_order_without_4f_moments": "none"}, "notes_on_the_results": {"notes": ["The lowest of the face's empty states lies only 0.82 eV under the vacuum level, and so may reach well outside the face."]}, "run_times": {"this_property": ["The learned potential PET-OMat, first guess at the structure, which DFT may not use (18 atoms): 8 s on 4 vCPUs (AMD EPYC).", "The learned potential PET-OMat, screening and relaxations of candidate slabs, 3 runs (at most 128 atoms): from 1.8 min (1 face) to 17 min (13 faces) on 16 vCPUs (AMD EPYC), summing to 22 min.", "Our DFT code, r²SCAN relaxation in a fixed cell, 8 runs (cell with vacuum): from 12 s (36 atoms, 9 k-points, 5 steps) to 2.6 min (180 atoms, 4 k-points, 7 steps) on 16 vCPUs (AMD EPYC), summing to 6.6 min.", "Our DFT code, r²SCAN single point, 9 runs (cell with vacuum): from 16 s (54 atoms, 6 k-points) to 71 s (180 atoms, 4 k-points) on 16 vCPUs (AMD EPYC), summing to 4.8 min.", "Our DFT code, r²SCAN single point, 7 runs: from 12 s (18 atoms, 48 k-points) to 40 s (36 atoms, 16 k-points, cell with vacuum) on 4 vCPUs (AMD EPYC), summing to 2.4 min.", "Our DFT code, r²SCAN single point with band energies, 4 runs (cell with vacuum): from 30 s (54 atoms, 16 k-points, bands at 28 k-points) to 3.8 min (180 atoms, 4 k-points, bands at 14 k-points) on 16 vCPUs (AMD EPYC), summing to 6.2 min.", "Our DFT code, r²SCAN single point with band energies (18 atoms, 32 k-points, bands at 1 k-point): 8 s on 4 vCPUs (AMD EPYC).", "Our DFT code, HSE06 single point, 4 runs: from 32 s (18 atoms, 32 k-points) to 43 min (54 atoms, 6 k-points, cell with vacuum) on 16 vCPUs (AMD EPYC), summing to 53 min.", "Our DFT code, HSE06 single point (108 atoms, 4 k-points, cell with vacuum): 2.5 h on 32 vCPUs (Intel Xeon).", "Together these used 105 vCPU-hours.", "These runs were for 4 cuts of its faces together."]}}